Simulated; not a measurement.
{"formula": "La2PtSi2", "space_group": "C2/m", "property": "Bader charges", "method": {"name": "r²SCAN, with Bader's analysis of the density", "program": "our DFT code", "known_error": "In our tests on over 100 crystals, our DFT code's and VASP's mean charges of an element differed by 0.01 e in the median, and by about 0.3 e at most, in perchlorates, where our DFT code's match a calculation with all the electrons."}, "notes": ["Sites are numbered by element in the order of the structure's list, and are given only where an element's atoms differ by 0.05 e or more.", "A Bader charge is not an oxidation state: in a salt it's usually smaller, and in an alloy it also counts how the atoms share the space.", "Our own script averages the atoms' charges, and gives any maximum of the density on a bond between two like atoms of a non-metal or metalloid to those atoms.", "Electrons between the atoms, as in an electride, count as an atom's unless the density has a maximum there.", "The values leave out spin–orbit coupling."], "values": {"mean_charges_e": {"La": 1.49, "Pt": -1.64, "Si": -0.66}, "charges_of_unlike_sites_e": {"La1": 1.38, "La2": 1.6, "Si1": -0.35, "Si2": -0.98}, "mean_basin_volumes_Å3": {"La": 22.9, "Pt": 27.1, "Si": 22.9}}, "structure": {"cell": {"a": 11.228, "b": 4.33, "c": 11.03, "beta": 117.74}, "sites": [["La", "4i", 0.108, 0, 0.4028], ["La", "4i", 0.287, 0, 0.8567], ["Pt", "4i", 0.4523, 0, 0.1898], ["Si", "4i", 0.0365, 0, 0.9138], ["Si", "4i", 0.3984, 0, 0.3881]], "relaxed_in": "r²SCAN", "starting_structure": "a calculated one from the Alexandria database"}, "ground_state": {"method": "r²SCAN", "program": "our DFT code", "energy_above_hull_meV_per_atom": 16, "magnetic_order": "none"}, "run_times": {"this_property": ["Our DFT code, r²SCAN single point with Bader charges (10 atoms, 450 k-points): 17 s on 16 vCPUs (AMD EPYC)."]}}